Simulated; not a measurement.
{"formula": "Zn2TeSe", "space_group": "P-4m2", "property": "core-level binding energy in X-ray photoemission", "of": {"line": "Te 3d5/2"}, "method": {"name": "HSE06 without the valence electrons' spin–orbit coupling, with a core electron taken out of one atom in a supercell of 32 atoms, and the valence electrons relaxed (ΔSCF)", "program": "dft", "known_error": "In our tests without moments, this calculation in HSE06 put 15 measured lines of elements past Ti too low by 0.4 to 2.8 eV, so only differences between one element's crystals should be set against measurements."}, "notes": ["The hole leaves the supercell charged. The DFT code adds 0.31 eV for its periodic images, with the electrons' permittivity of 7.2 that it gives in r²SCAN.", "Counted from the valence band's top, an energy tells as much of that top as of the atom's charge, and a spectrum that is counted from the Fermi level would lie higher.", "If the valence band's top is mainly of the p states of Te, spin–orbit coupling would raise it, and the energy with it, by tenths of an eV.", "The energies are the calculation's own, with no measured line to set their scale. In the supercell, the DFT code's search for a lower state of the electrons was off. Satellites, vibrations and surfaces are left out.", "The remaining notes are on the crystal's structure and ground state.", "The gap in r²SCAN+rVV10 is typically 20 to 30% too narrow, by our tests.", "With spin–orbit coupling a gap in r²SCAN+rVV10 is usually too narrow, so it needn't be nearer the real one than the gap without."], "caution": "The crystal's structure or ground state is in some doubt; see the notes after the results.", "values": {"binding_energy_from_the_valence_band_top_eV": 568.97, "counted_from": "the valence band's top"}, "structure": {"cell": {"a": 4.152, "c": 5.847}, "sites": [["Zn", "2g", 0, 0.5, 0.2686], ["Te", "1a", 0, 0, 0], ["Se", "1c", 0.5, 0.5, 0.5]], "relaxed_in": "r²SCAN+rVV10", "starting_structure": "an ordered model of a disordered alloy, made by putting other elements into a structure from the Materials Project or the Crystallography Open Database and relaxing it with the learned potential PET-OMat"}, "ground_state": {"method": "r²SCAN+rVV10", "program": "dft", "energy_above_hull_meV_per_atom": 25, "magnetic_order": "none"}, "notes_on_the_results": {"notes": ["The same calculation in plain r²SCAN gives 571.97 eV. Part of that difference is the core's own, and alike in all of the element's crystals.", "The remaining notes are on the crystal's structure and ground state.", "Another structure of this formula, one from Alexandria in space group I-42d, lies 11 meV per atom below the crystal."]}, "run_times": {"this_property": ["HSE06 single point (4 atoms, 64 k-points): 9 s on 16 vCPUs (AMD EPYC).", "r²SCAN DFPT permittivity and Born charges with their ground state (4 atoms, 245 k-points, 968-point k-mesh for the density and further k-points of its own for the field's response): 49 s on 4 vCPUs (AMD EPYC).", "pydefect, image-charge correction: 2 s on 4 vCPUs (AMD EPYC).", "HSE06 ΔSCF core-level binding energy from a ground state and a spin-polarised core-hole run (32 atoms, 2×2×2 k-mesh): 12 min on 16 vCPUs (AMD EPYC).", "r²SCAN+rVV10 single point (4 atoms, 64 k-points): 5 s on 4 vCPUs (AMD EPYC).", "r²SCAN single point (4 atoms, 64 k-points): 7 s on 4 vCPUs (AMD EPYC).", "r²SCAN ΔSCF core-level binding energy from a ground state and a spin-polarised core-hole run (32 atoms, 2×2×2 k-mesh): 30 s on 16 vCPUs (AMD EPYC).", "Together these used 3.3 vCPU-hours."]}}